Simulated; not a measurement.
{"formula": "TiNbO4", "space_group": "Cmmm", "property": "relaxed structure and formation energy", "method": {"name": "r²SCAN+U (U = 1.4 eV on Ti)", "program": "dft", "known_error": "On oxides and halides with a U in our tests, it missed measured formation enthalpies by 0.03 eV per atom and volumes by 1% on average. Its competing phases and elements may have used any of our builds. Put on one zero, their energies agreed within 0.13 meV per atom in nine of ten, but about one magnetic run in fifty ended in another state."}, "notes": ["A learned potential took the relaxation's first steps, and DFT finished it. No distortion of lower symmetry was looked for, except any that an order of spins or orbitals brings, so the crystal may be unstable against one.", "The hull is built from a list of measured and predicted phases of these elements, in the same method. Most of those were relaxed by a learned potential and then loosely by DFT, which in a few left the potential's cell as it was.", "The energies of the metals with a U, and of O₂, F₂ and Cl₂, each have a shift that is fitted to measured formation enthalpies.", "The states at the Fermi level are averaged over about 0.1 eV.", "A label such as O1 counts that element's sites, in the structure's order.", "The formation energy is relative to Ti's fitted energy, bcc Nb and O₂'s fitted energy.", "The relaxed crystal is itself among the listed phases, one from the Materials Project.", "r²SCAN+U can choose the wrong magnetic order, or give one to a crystal that really has none.", "A U can give moments to a compound with one d electron that really has none, as it does the metal SrVO₃, and VO₂, whose ions really pair."], "caution": "Some of these results are doubtful; see the notes after them.", "structure": {"cell": {"a": 6.586, "b": 6.742, "c": 3.044}, "sites": [["Ti", "2a", 0, 0, 0], ["Nb", "2c", 0.5, 0, 0.5], ["O", "4h", 0.1956, 0, 0.5], ["O", "4i", 0, 0.3031, 0]], "relaxed_in": "r²SCAN+U (U = 1.4 eV on Ti)", "before_relaxation": {"source": "a calculated one from the Materials Project", "space_group": "Cmmm", "cell": {"a": 6.717, "b": 6.868, "c": 2.989}, "sites": [["Ti", "2a", 0, 0, 0], ["Nb", "2c", 0.5, 0, 0.5], ["O", "4h", 0.1957, 0, 0.5], ["O", "4i", 0, 0.2912, 0]]}}, "values": {"formation_energy_eV_per_atom": -3.087, "energy_above_hull_meV_per_atom": 22, "band_gap_eV": 0.0, "states_at_fermi_level_per_eV_per_atom": 0.25, "unenhanced_sommerfeld_coefficient_mJ_per_K2_per_mol_of_atoms": 0.59, "density_g_per_cm3": 5.03, "volume_Å3_per_atom": 11.26, "magnetic_order": "ferromagnetic", "kind_of_order_is_decided_in_this_method": true, "net_moment_μB_per_formula_unit": 0.98, "dimensions_of_bonding": 3, "is_polar": false, "nearest_neighbours_Å": {"Ti–O": 1.99, "Nb–O": 2.0}, "neighbours": {"Ti": "6 O (4 at 1.99 and 2 at 2.04 Å) [TiO₆ octahedron, angles 81 to 99°]", "Nb": "6 O (2 at 2.00 and 4 at 2.02 Å) [NbO₆ octahedron, angles 82 to 98°]", "O1": "2 Ti at 1.99 Å and 1 Nb at 2.00 Å", "O2": "2 Nb at 2.02 Å and 1 Ti at 2.04 Å"}, "shortest_distances_of_other_pairs_Å": {"Ti–Ti": 3.04, "Nb–Nb": 3.04, "Ti–Nb": 3.63}, "lowest_mixture_of_other_formulas": [{"formula": "Ti15NbO32", "space_group": "P-4m2", "share_of_atoms": 0.533, "formation_energy_eV_per_atom": -3.277, "structure_is_from": "the Materials Project"}, {"formula": "NbO2", "space_group": "I4_1/a", "share_of_atoms": 0.467, "formation_energy_eV_per_atom": -2.891, "structure_is_from": "the Materials Project"}], "energy_above_that_mixture_meV_per_atom": 11}, "notes_on_the_results": {"notes": ["Through its 6 O, Ti shares edges with 2 Ti, and corners with 8 Nb. Through its 6 O, Nb shares edges with 2 Nb, and corners with 8 Ti.", "The crystal lies 22 meV per atom above another structure of this formula, one from Alexandria in space group C2/m. That structure has a formation energy of −3.109 eV per atom and 13.1 Å³ per atom, and is listed with 12 atoms in its primitive cell. On its own mesh of k-points, that structure's gap is 0.8 eV in r²SCAN+U (a full calculation may find another magnetic order, and a gap that differs by about 1 eV).", "Occupations of the d shells' natural orbitals, out of 1 for each spin, with U = 1.4 eV on Ti: Ti, majority 0.64, 0.27, 0.25, 0.16, 0.11 and minority 0.25, 0.22, 0.11, 0.10, 0.09.", "The electrons with a U may settle in several states, and this is the lowest that a search found in this cell.", "Its electrons could fill whole bands, but these overlap the next by at least 0.74 eV.", "The crystal comes out as a metal with its U, which suits insulators: a U favours moments, and an order of charges or orbitals that would open a gap can be missed."]}, "run_times": {"relaxation_and_ground_state": ["r²SCAN+U single point, 14 runs: from 6 s (6 atoms, 72 k-points, spin-polarised, light settings) to 22 s (6 atoms, 1,296 k-points, spin-polarised) on 4 vCPUs (AMD EPYC), summing to 2.8 min.", "r²SCAN+U single point, 6 runs (spin-polarised): from 10 s (12 atoms, 192 k-points, light settings) to 25 s (24 atoms, 324 k-points) on 16 vCPUs (AMD EPYC), summing to 93 s.", "r²SCAN+U search for the lowest filling of the orbitals, 2 runs (6 atoms, 45 k-points, spin-polarised, light settings): 4 to 22 s each on 4 vCPUs (AMD EPYC).", "r²SCAN+U relaxation, 6 runs (spin-polarised): from 17 s (6 atoms, 576 k-points, 9 steps) to 1.9 min (12 atoms, 648 k-points, 6 steps) on 16 vCPUs (AMD EPYC), summing to 3.8 min.", "r²SCAN+U relaxation (6 atoms, 576 k-points, 8 steps): 25 s on 4 vCPUs (AMD EPYC).", "r²SCAN+U single point with band energies, 4 runs (6 atoms, 1,296 k-points, spin-polarised): from 9 s (bands at 46 k-points) to 18 s (bands at 807 k-points) on 16 vCPUs (AMD EPYC), summing to 57 s.", "r²SCAN+U single point with band energies, 2 runs (6 atoms, 1,296 k-points, spin-polarised): 21 s (bands at 8 k-points) and 29 s (bands at 22 k-points) on 4 vCPUs (AMD EPYC).", "Together these used 2.0 vCPU-hours."]}}